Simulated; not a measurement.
{"formula": "La3Mg3PtAu2", "space_group": "P-62m", "property": "plasma frequency and Fermi velocity", "method": {"name": "r²SCAN", "program": "The DFT code and BoltzTraP2 26.3.1", "known_error": "In our tests on 28 metals, its plasma frequencies missed the measured ones by 13% in the median and were mostly too high, most of all in the magnets Fe and FeSn, at 1.7 and 2.6 times the measured."}, "notes": ["BoltzTraP2 interpolated the bands from 228 irreducible k-points. The sums over the Fermi surface are at 300 K, without spin–orbit coupling. The plasma frequency is Drude's, unscreened. All electrons are taken to have one mean free path λ, which isn't calculated. Correlations that make electrons heavier are left out."], "values": {"plasma_frequency_eV": 3.62, "rms_fermi_velocity_1e5_m_per_s": 3.87, "resistivity_times_mean_free_path_1e-16_ohm_m2": 15.3, "lowest_plasma_frequency_eV": 3.33, "highest_plasma_frequency_eV": 4.14, "resistivity_times_mean_free_path_along_best_axis_1e-16_ohm_m2": 12.3, "resistivity_times_mean_free_path_along_worst_axis_1e-16_ohm_m2": 17.4}, "structure": {"cell": {"a": 7.813, "c": 4.228}, "sites": [["La", "3f", 0.4093, 0, 0], ["Mg", "3g", 0.7706, 0, 0.5], ["Pt", "1a", 0, 0, 0], ["Au", "2d", "1/3", "2/3", 0.5]], "relaxed_in": "r²SCAN", "starting_structure": "a calculated one from the Open Quantum Materials Database"}, "ground_state": {"method": "r²SCAN", "program": "dft", "energy_above_hull_meV_per_atom": 15, "magnetic_order": "none"}, "notes_on_the_results": {"notes": ["The plasma frequency is 3.33 eV in the ab plane and 4.14 along c, with a root mean square of 3.62. On their own k-mesh, these sums have 0.83 states per eV and atom at the Fermi level.", "The resistivity times λ is 17.4 × 10⁻¹⁶ Ω m² in the ab plane and 12.3 along c, with a harmonic mean of 15.3."]}, "run_times": {"this_property": ["r²SCAN single point with band energies (9 atoms, 225 k-points, bands at 42 k-points): 29 s on 4 vCPUs (AMD EPYC).", "r²SCAN single point with band energies, 4 runs (9 atoms, 225 k-points): from 11 s (bands at 108 k-points) to 17 s (bands at 228 k-points) on 16 vCPUs (AMD EPYC), summing to 58 s.", "BoltzTraP2, band interpolation and Boltzmann transport, 3 runs (9 atoms, 6 bands): from 4 s (42 irreducible k-points) to 5 s (108 irreducible k-points) on 4 vCPUs (AMD EPYC), summing to 13 s.", "Together these used 18 vCPU-minutes."]}}